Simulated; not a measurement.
{"formula": "Cs3TiOF5", "space_group": "I4mm", "property": "relaxed structure and formation energy", "method": {"name": "r²SCAN", "program": "dft", "known_error": "On oxides and halides in our tests, it missed measured formation enthalpies by 0.07 eV per atom and volumes by 1% on average. Its competing phases and elements may have used any of our builds. Put on one zero, their energies agreed within 0.13 meV per atom in nine of ten, but about one magnetic run in fifty ended in another state."}, "notes": ["A learned potential took the relaxation's first steps, and DFT finished it. No distortion of lower symmetry was looked for, except any that an order of spins or orbitals brings, so the crystal may be unstable against one.", "The hull is built from a list of measured and predicted phases of these elements, in the same method. Most of those were relaxed by a learned potential and then loosely by DFT, which in a few left the potential's cell as it was.", "In our tests the cohesive energies of 22 transition metals missed by 0.4 eV per atom on average, and a compound carries its elements' errors in proportion.", "A label such as Cs1 counts that element's sites, in the structure's order.", "The formation energy is relative to bcc Cs, ω-Ti (lower in r²SCAN than its usual form), O₂ molecules and F₂ molecules.", "Our list of phases has no other structure of this formula, so none was compared.", "In a wide-gap oxide of Ti, V, Nb, Ta, Mo or W, the gap in r²SCAN is typically 0 to 15% below the measured edge of absorption, by our tests."], "structure": {"cell": {"a": 6.687, "c": 9.525}, "sites": [["Cs", "2a", 0, 0, 0], ["Cs", "4b", 0, 0.5, 0.2444], ["Ti", "2a", 0, 0, 0.4866], ["O", "2a", 0, 0, 0.3078], ["F", "2a", 0, 0, 0.7076], ["F", "8c", 0.2033, 0.2033, 0.511]], "relaxed_in": "r²SCAN", "before_relaxation": {"source": "a guess, made by putting other elements into another crystal's structure, and relaxing or resizing it with learned potentials", "space_group": "I4mm", "cell": {"a": 6.67, "c": 9.505}, "sites": [["Cs", "2a", 0, 0, 0], ["Cs", "4b", 0, 0.5, 0.2472], ["Ti", "2a", 0, 0, 0.4855], ["O", "2a", 0, 0, 0.3071], ["F", "2a", 0, 0, 0.7076], ["F", "8c", 0.2037, 0.2037, 0.5102]]}}, "values": {"formation_energy_eV_per_atom": -3.257, "energy_above_hull_meV_per_atom": 0, "cohesive_energy_eV_per_atom": 4.65, "band_gap_eV": 4.62, "gap_is_direct": false, "least_direct_gap_eV": 4.65, "density_g_per_cm3": 4.35, "volume_Å3_per_atom": 21.3, "magnetic_order": "none", "dimensions_of_bonding": 3, "is_polar": true, "nearest_neighbours_Å": {"Ti–O": 1.7, "Ti–F": 1.94, "Cs–F": 2.79}, "neighbours": {"Cs1": "5 F (1 at 2.79 and 4 at 2.81 Å) and 1 O at 2.93 Å [CsF₅O octahedron]", "Cs2": "10 F (4 at 3.28, 2 at 3.36 and 4 at 3.50 Å) and 2 O at 3.40 Å [distorted CsF₁₀O₂ cuboctahedron]", "Ti": "1 O at 1.70 Å and 5 F (4 at 1.94 and 1 at 2.10 Å) [TiOF₅ octahedron, uneven bonds, angles 83 to 97°]", "O": "1 Ti at 1.70 Å and 5 Cs (1 at 2.93 and 4 at 3.40 Å)", "F1": "1 Ti at 2.10 Å and 5 Cs (1 at 2.79 and 4 at 3.36 Å)", "F2": "1 Ti at 1.94 Å and 5 Cs (1 at 2.81, 2 at 3.28 and 2 at 3.50 Å)"}, "lowest_mixture_of_other_formulas": [{"formula": "Cs3TiF7", "space_group": "P4/mbm", "share_of_atoms": 0.611, "formation_energy_eV_per_atom": -3.428, "structure_is_from": "the Materials Project"}, {"formula": "CsF", "space_group": "Fm-3m", "share_of_atoms": 0.222, "formation_energy_eV_per_atom": -2.856, "structure_is_from": "the Materials Project"}, {"formula": "Cs2Ti4O9", "space_group": "C2/m", "share_of_atoms": 0.167, "formation_energy_eV_per_atom": -3.097, "structure_is_from": "the Materials Project"}], "energy_above_that_mixture_meV_per_atom": -12}, "notes_on_the_results": {"notes": ["The relaxed crystal is itself among the listed phases, one built by analogy with a form of Rb₃TiOF₅.", "No moments survive from a start with parallel spins.", "The band gap is indirect, from a point near k = (0.72, 0.28, 0) to the zone-boundary point k = (0, 0, 1). The least direct gap lies at a point near k = (0.06, 0.06, 1). Here k is in the reciprocal axes of the conventional cell."]}, "run_times": {"relaxation_and_ground_state": ["The learned potential PET-MAD, first guess at the structure, which DFT may not use (10 atoms): 11 s on 4 vCPUs (AMD EPYC).", "r²SCAN single point, 2 runs (10 atoms): 14 s (200 k-points) and 22 s (75 k-points, spin-polarised) on 4 vCPUs (Intel Xeon).", "r²SCAN relaxation (10 atoms, 75 k-points, 6 steps): 27 s on 4 vCPUs (Intel Xeon).", "r²SCAN single point with band energies, 2 runs (10 atoms, 75 k-points): 12 s (bands at 10 k-points) and 19 s (bands at 35 k-points) on 4 vCPUs (Intel Xeon).", "Together these used 7.0 vCPU-minutes."]}}